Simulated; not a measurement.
{"formula": "TiSb2", "space_group": "Pnma", "property": "optical response and colour of a metal", "method": {"name": "r²SCAN", "program": "dft", "known_error": "In our tests on 21 metals, its reflectance near 633 nm missed the measured one by 4 percentage points in the median, but by 19 to 28 in copper, TiN and AuAl₂, and in an earlier test by 38 in VN."}, "notes": ["The spectrum is that of independent particles, without local fields or spin–orbit coupling. The free electrons' damping isn't calculated, but taken as 0.1 eV. The transitions between bands are smeared by 0.1 eV, and their lifetimes, which would smooth peaks and dips, are left out.", "A reflectance is a flat surface's at normal incidence, and the colour is that of its mirror reflection in daylight. They and ε are means over polarisations. The film is free-standing and has that mean ε, and the sunlight is AM1.5G. The sphere is far smaller than the wavelength, and a value for a range is a mean over photon energy.", "The lowest plasmon is taken as the first energy at which ε₁ rises through zero with an ε₂ under 2, or under 5 if that zero is sharp. The strongest peak of energy loss can lie far higher. Over 8 eV ε₁ often grazes zero, so the plasmon can be many eV wide, and another zero could have counted. Its energy hasn't been tested against measurement."], "values": {"unscreened_plasma_energy_of_free_electrons_eV": 1.81, "least_unscreened_plasma_energy_over_polarisations_eV": 1.42, "polarisation_of_plasmon_and_onset": "along b", "lowest_plasmon_eV": 17.0, "interband_onset_eV": null, "reflectance_percent": {"450 nm": 57, "550 nm": 57, "633 nm": 56, "650 nm": 56}, "permittivity_at_633_nm": {"ε1": 15, "ε2": 31}, "interband_ε2": {"0.5 eV": 39, "0.75 eV": 27, "1 eV": 29, "1.25 eV": 31, "1.5 eV": 29, "2 eV": 31, "3 eV": 30, "5 eV": 11}, "colour_CIELAB": {"L*": 80, "a*": 0, "b*": -1, "C*": 1}, "sunlight_absorbed_by_an_opaque_piece_percent": 43, "daylight_through_a_10_nm_film_percent": 13, "width_of_hyperbolic_range_eV": 0.0, "absorption_of_a_small_sphere_in_water_um2_per_um3": {"400 to 700 nm": 7.6, "700 to 1350 nm": 2.9}, "mean_interband_ε2_from_800_to_2500_nm": 30}, "structure": {"cell": {"a": 7.313, "b": 3.904, "c": 9.229}, "sites": [["Ti", "4c", 0.2447, 0.25, 0.1604], ["Sb", "4c", 0.0589, 0.25, 0.8508], ["Sb", "4c", 0.137, 0.25, 0.4532]], "relaxed_in": "r²SCAN", "starting_structure": "a guess, made by putting other elements into a known structure and scaling its cell"}, "ground_state": {"method": "r²SCAN", "program": "dft", "energy_above_hull_meV_per_atom": 66, "magnetic_order": "none"}, "notes_on_the_results": {"notes": ["The free electrons' plasma energy is 1.81 eV (1.8 along a, 2.1 along b and 1.4 along c). The plasmon is given for light polarised along b, where the crystal conducts best. That polarisation's ε₁ first rises through zero at 0.21 eV, but with an ε₂ of 107 that is too damped to count as a plasmon. The lowest zero that is sharp, or has little loss, is the plasmon at 17.00 eV.", "For light polarised along b, the ε₂ of the transitions between bands is already over 1 at 0.3 eV, the lowest energy that is looked at, so no onset is given. A clear window, in which it stays under 1 just above the plasmon, is looked for only where the plasmon lies under 5 eV.", "At 633 nm, depending on the polarisation, it reflects 57% along a, 54% along b and 58% along c, a contrast of 4 points.", "The absorption of a small sphere of it in water has no strong, clear peak between 0.5 and 5 eV, but rises to 42 μm² per μm³ by 5 eV. The sphere's plasmon needs ε₁ near −3.5 and a small ε₂.", "From 2.90 eV to 3.16 eV, ε₁ is negative for one polarisation and positive for another. But to count as hyperbolic it has to be larger in size than ε₂ in both, and no such range is 0.05 eV wide. Within that stretch it comes nearest at 3.04 eV, where ε is 3.8 + 32i along a, −3.8 + 31i along b and −0.99 + 24i along c.", "The remaining notes are on the crystal's structure and ground state.", "The crystal lies 66 meV per atom above another structure of this formula, a measured one (COD 8100156) in space group I4/mcm."]}, "run_times": {"this_property": ["r²SCAN single point with independent-particle optics (12 atoms, 240 k-points, 120-point k-mesh for the optics, 180 bands, k·p interpolation between the k-points): 3.4 min on 4 vCPUs (Intel Xeon)."]}}